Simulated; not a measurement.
{"formula": "Sr5(PO4)3Cl", "space_group": "P6_3/m", "property": "phonon spectrum", "method": {"name": "harmonic phonons by finite displacements in r²SCAN", "program": "The DFT code for the forces and phonopy 4.13 for the interpolation, with our own scripts for the force constants and sums", "known_error": "In our tests of r²SCAN on insulators without moments, the highest optical frequency at Γ, without any longitudinal shift, was typically 1.3% from the measured one (91 crystals) and the entropy at 298 K 1.2% (62), with nine in ten within about 6 and 4%, but one soft polar mode was 30% too low."}, "notes": ["The force constants are from frozen waves at 4 distinct wavevectors, on a superlattice that is at least 14 Å across.", "The LO–TO splitting is from Born charges and ε∞ found by perturbation theory with r²SCAN.", "The sums over the modes are given whether or not the crystal survives to each temperature, and leave out anharmonicity and thermal expansion.", "An instability between the calculated wavevectors could be missed, as could a weak one to a uniform strain.", "The Debye temperature is that of a Debye spectrum with the same mean frequency, and can lie far from the usual one, which rests on the sound waves.", "The dispersion's lines are in the reciprocal axes of the conventional cell, and run from Γ up to the wave that doubles the primitive cell. A point with * is interpolated, which is least sure for the lowest branches, and can make a real mode imaginary. At ζ = 0 the longitudinal modes have their shift for that direction. Only the lowest and the highest modes are listed, and … stands for the rest.", "The remaining notes are on the crystal's structure and ground state.", "The gap in r²SCAN is typically 20 to 30% too narrow, by our tests."], "values": {"has_imaginary_modes": false, "highest_frequency_cm-1": 1102, "optical_frequencies_at_gamma_cm-1": [70, 70, 78, 78, 80, 82, 82, 86, 86, 90, 97, 97, 99, 101, 103, 103, 106, 106, 120, 120, 121, 125, 125, 133, 135, 143, 144, 144, 145, 145, 147, 147, 161, 161, 161, 162, 162, 176, 176, 177, 177, 179, 179, 181, 186, 186, 188, 188, 202, 202, 210, 211, 211, 211, 212, 215, 218, 229, 231, 232, 232, 235, 236, 237, 237, 239, 239, 251, 251, 411, 414, 414, 419, 419, 428, 428, 430, 442, 442, 452, 454, 549, 549, 550, 555, 555, 559, 562, 562, 569, 573, 573, 584, 584, 585, 591, 594, 594, 594, 943, 944, 944, 944, 946, 946, 1013, 1013, 1015, 1015, 1022, 1022, 1025, 1031, 1031, 1034, 1034, 1037, 1037, 1048, 1053, 1062, 1062, 1102], "frequencies_at_zone_boundary_cm-1": {"M": [53, 54, 55, 60, 66, 68, 77, 81, 82, 83, 89, 91, 94, 97, 98, 100, 101, 102, 106, 107, 109, 113, 113, 122, 123, 126, 128, 134, 138, 140, 141, 143, 145, 148, 153, 154, 155, 156, 163, 166, 171, 171, 175, 182, 184, 185, 187, 188, 190, 195, 195, 196, 199, 209, 210, 211, 211, 218, 220, 225, 225, 227, 231, 236, 238, 239, 239, 240, 247, 248, 262, 275, 411, 412, 414, 420, 426, 426, 429, 432, 441, 442, 449, 454, 550, 550, 550, 556, 556, 561, 563, 564, 566, 573, 578, 582, 583, 591, 593, 594, 595, 598, 943, 943, 944, 945, 946, 946, 1012, 1013, 1018, 1022, 1024, 1025, 1026, 1029, 1030, 1035, 1037, 1042, 1047, 1048, 1051, 1087, 1089, 1102], "A": [65, 65, 65, 65, 85, 85, 85, 85, 96, 96, 96, 96, 96, 96, 109, 109, 109, 109, 111, 111, 117, 117, 127, 127, 127, 127, 137, 137, 144, 144, 146, 146, 146, 146, 150, 150, 166, 166, 166, 166, 169, 169, 178, 178, 178, 178, 179, 179, 186, 186, 186, 186, 195, 195, 204, 204, 204, 204, 230, 230, 230, 230, 231, 231, 233, 233, 252, 252, 252, 252, 256, 256, 418, 418, 418, 418, 434, 434, 434, 434, 434, 434, 443, 443, 553, 553, 553, 553, 561, 561, 565, 565, 565, 565, 583, 583, 589, 589, 589, 589, 593, 593, 944, 944, 944, 944, 944, 944, 1013, 1013, 1013, 1013, 1021, 1021, 1025, 1025, 1025, 1025, 1059, 1059, 1062, 1062, 1062, 1062, 1090, 1090], "L": [70, 70, 71, 71, 77, 77, 84, 84, 90, 90, 96, 96, 102, 102, 104, 104, 105, 105, 114, 114, 117, 117, 121, 121, 128, 128, 142, 142, 145, 145, 150, 150, 151, 151, 156, 156, 158, 158, 165, 165, 167, 167, 172, 172, 175, 175, 182, 182, 189, 189, 192, 192, 197, 197, 200, 200, 211, 211, 222, 222, 226, 226, 234, 234, 239, 239, 243, 243, 251, 251, 260, 260, 418, 418, 422, 422, 430, 430, 433, 433, 434, 434, 446, 446, 553, 553, 555, 555, 556, 556, 566, 566, 569, 569, 575, 575, 589, 589, 593, 593, 593, 593, 943, 943, 944, 944, 946, 946, 1011, 1011, 1016, 1016, 1019, 1019, 1027, 1027, 1033, 1033, 1038, 1038, 1063, 1063, 1071, 1071, 1092, 1092]}, "dispersion_cm-1": {"(ζ, 0, 0)": {"ζ = 0": [0, 0, 0, 70, 70, 78, 79, 81, 82, 82, 86, 86, 90, 97, 97, 99, 101, 103, 103, 106, 106, 120, 120, "…", 1053, 1054, 1062, 1102, 1102], "ζ = 1/4*": [30, 31, 51, 64, 67, 75, 77, 79, 81, 85, 87, 88, 91, 97, 98, "…", 1051, 1055, 1073, 1098, 1102], "ζ = 1/2": [53, 54, 55, 60, 66, 68, 77, 81, 82, 83, 89, 91, 94, 97, 98, "…", 1048, 1051, 1087, 1089, 1102]}, "(ζ, ζ, 0)": {"ζ = 0": [0, 0, 0, 70, 70, 78, 79, 81, 82, 82, 86, 86, 90, 97, 97, 99, 101, 103, 103, 106, 106, 120, 120, "…", 1053, 1054, 1062, 1102, 1102], "ζ = 1/3*": [60, 60, 64, 64, 64, 70, 72, 72, 73, 82, 87, 95, 95, 96, 97, 97, 105, 105, 105, 108, 112, 112, "…", 1040, 1040, 1045, 1048, 1048, 1093, 1093, 1093], "ζ = 1/2": [53, 54, 55, 60, 66, 68, 77, 81, 82, 83, 89, 91, 94, 97, 98, "…", 1048, 1051, 1087, 1089, 1102]}, "(0, 0, ζ)": {"ζ = 0": [0, 0, 0, 70, 70, 78, 78, 80, 82, 82, 86, 86, 90, 97, 97, 99, 101, 103, 103, 106, 106, 120, 120, 121, "…", 1048, 1053, 1062, 1062, 1097, 1102], "ζ = 1/4*": [36, 36, 70, 75, 75, 79, 79, 84, 84, 86, 86, 92, 95, 101, 103, 103, 105, 105, 107, 112, 112, 119, 120, "…", 1050, 1059, 1064, 1064, 1095, 1095], "ζ = 1/2": [65, 65, 65, 65, 85, 85, 85, 85, 96, 96, 96, 96, 96, 96, 109, 109, 109, 109, 111, 111, 117, 117, 127, 127, 127, 127, 137, 137, 145, 145, 146, 146, 146, 146, 150, 150, 167, 167, 167, 167, 169, 169, 178, 178, 178, 178, "…", 1021, 1021, 1025, 1025, 1025, 1025, 1059, 1059, 1062, 1062, 1062, 1062, 1090, 1090]}}, "density_of_states": {"bin_width_cm-1": 100, "percent_of_modes": [11, 31, 15, 0, 10, 14, 0, 0, 0, 5, 14, 0]}, "mean_frequency_cm-1": 406, "mean_frequency_by_element_cm-1": {"Sr": 135, "P": 641, "O": 481, "Cl": 166}, "debye_temperature_of_the_mean_frequency_K": 780, "widest_gap_cm-1": 344, "branch_groups": [{"branches": 72, "range_cm-1": [0, 288], "kinetic_energy_percent": {"O": 42, "Sr": 41}}, {"branches": 12, "range_cm-1": [411, 454], "kinetic_energy_percent": {"O": 99}}, {"branches": 18, "range_cm-1": [549, 599], "kinetic_energy_percent": {"O": 77, "P": 23}}, {"branches": 6, "range_cm-1": [943, 946], "kinetic_energy_percent": {"O": 99}}, {"branches": 18, "range_cm-1": [1009, 1102], "kinetic_energy_percent": {"O": 57, "P": 43}}], "zero_point_energy_meV_per_atom": 75.6, "vibrational_free_energy_meV_per_atom": {"50 K": 75, "100 K": 73, "200 K": 62, "298 K": 43, "600 K": -49, "1000 K": -225}, "vibrational_entropy_J_per_K_mol_atoms": {"50 K": 1.8, "100 K": 6.6, "200 K": 15.2, "298 K": 21.8, "600 K": 36.0, "1000 K": 47.8}, "isochoric_heat_capacity_J_per_K_mol_atoms": {"50 K": 4.2, "100 K": 9.7, "200 K": 15.0, "298 K": 18.0, "600 K": 22.3, "1000 K": 23.8}, "isochoric_specific_heat_at_298_K_J_per_g_K": 0.499, "mean_on_site_force_constant_N_per_m": {"Sr": 114, "P": 1014, "O": 316, "Cl": 63}, "rms_displacement_along_one_axis_at_298_K_Å": {"Sr": 0.088, "P": 0.074, "O": 0.108, "Cl": 0.108}, "rms_displacement_along_one_axis_at_0_K_Å": {"Sr": 0.041, "P": 0.041, "O": 0.062, "Cl": 0.057}, "rms_displacement_by_axis_at_298_K_Å": {"Sr": {"c": 0.078, "perpendicular to c": 0.092}, "P": {"c": 0.073, "perpendicular to c": 0.074}, "O": {"c": 0.104, "perpendicular to c": 0.11}, "Cl": {"c": 0.119, "perpendicular to c": 0.102}}}, "structure": {"cell": {"a": 9.898, "c": 7.191}, "sites": [["Sr", "4f", "1/3", "2/3", 0.0012], ["Sr", "6h", 0.008, 0.2572, 0.25], ["P", "6h", 0.4073, 0.3721, 0.25], ["O", "6h", 0.1435, 0.6622, 0.25], ["O", "6h", 0.533, 0.1209, 0.25], ["O", "12i", 0.0894, 0.3561, 0.5763], ["Cl", "2b", 0, 0, 0]], "relaxed_in": "r²SCAN", "starting_structure": "a measured one from the Crystallography Open Database"}, "ground_state": {"method": "r²SCAN", "program": "dft", "energy_above_hull_meV_per_atom": 0, "magnetic_order": "none"}, "notes_on_the_results": {"notes": ["The optical frequencies at Γ are without the shift of the longitudinal modes, which takes none above the highest.", "The zone's boundary is listed only where a wave doubles the cell. The softest mode there has 64% of its kinetic energy on Sr, 25% on O and 11% on P, and moves the atoms mostly perpendicular to c. O moves furthest."]}, "run_times": {"this_property": ["r²SCAN single point, 109 runs: from 24 s (42 atoms, 48 k-points) to 1.8 min (84 atoms, 24 k-points) on 16 vCPUs, summing to 93 min.", "r²SCAN DFPT permittivity and Born charges with their ground state (42 atoms, 36 k-points, further k-points of its own for the field's response): 31 s on 16 vCPUs (AMD EPYC).", "phonopy, phonon spectrum and thermal properties from given force constants (42 atoms): 11 s on 4 vCPUs (AMD EPYC).", "phonopy, phonon density of states from given force constants (42 atoms): 5 s on 4 vCPUs (AMD EPYC).", "phonopy, phonon dispersion from given force constants (42 atoms): 2 s on 4 vCPUs (AMD EPYC).", "Together these used 25 vCPU-hours."]}}